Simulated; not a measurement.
{"formula": "Ni3Ir", "space_group": "Pmm2", "property": "Mössbauer parameters", "of": {"nucleus": "193Ir"}, "method": {"name": "r²SCAN", "program": "dft", "known_error": "These runs use the DFT code's usual PAW data, as the ground state did."}, "notes": ["The hyperfine field rests on the calculated magnetic order, leaves out its orbital and dipolar parts, which can be as large, and isn't given as a value. It has hardly been tested at this nucleus, and may be several times off.", "Spin–orbit coupling is left out, which can move the gradients at and beside Ir. In our tests it moved some heavy elements' by next to nothing, and Bi's in Bi₂Se₃ by over half.", "The gradients are those of the magnetic state, whose order, uneven filling of the orbitals or slight distortion can give a site a gradient or an asymmetry that the structure's symmetry forbids.", "The remaining notes are on the crystal's structure and ground state.", "r²SCAN can give a metal moments that are too large, or that the real one lacks, and can choose the wrong order."], "structure": {"cell": {"a": 2.587, "b": 4.138, "c": 4.363}, "sites": [["Ni", "1a", 0, 0, 0], ["Ni", "1b", 0, 0.5, 0.328], ["Ni", "1c", 0.5, 0, 0.4915], ["Ir", "1d", 0.5, 0.5, 0.8295]], "relaxed_in": "r²SCAN", "starting_structure": "a calculated one from the Alexandria database"}, "values": {"sites": {"Ir": {"isomer_shift_mm_per_s": 1.01, "quadrupole_splitting_mm_per_s": -0.71, "Vzz_1e21_V_per_m2": -4.62, "asymmetry": 0.05, "Vzz_axis": "along a (towards a neighbouring Ir)", "contact_hyperfine_field_T": null}}}, "ground_state": {"method": "r²SCAN", "program": "dft", "energy_above_hull_meV_per_atom": 59, "magnetic_order": "ferromagnetic"}, "notes_on_the_results": {"notes": ["The parameters are for atoms at rest. Velocities are for the γ ray of 73 keV. The splitting has the sign of eQVzz, for the ground level's tabulated quadrupole moment Q of +751 mb (Stone, IAEA, INDC(NDS)-0833, 2021).", "At Ir the calculation gives a contact hyperfine field of −35.2 T, counted as positive along the crystal's net spin moment.", "By Löwdin's projections in the DFT code, Ir's d orbitals hold 8.03 electrons, and dxy + dx²−y² − (dxz + dyz)/2 − dz² is +0.12, with z along the axis of Vzz. These counts move charge from anions to cations, so they compare only between sites with like neighbours, and to about 0.03 electron. A positive imbalance makes Vzz more positive, but uneven p orbitals, which aren't counted, often outweigh it.", "The isomer shift is against Ir metal, from the density at the nucleus by a straight line that is fitted to the measured shifts of 7 sites. So few sites make the known error itself unsure, and five of them are complex ions, which we calculated in salts of our own choice.", "The remaining notes are on the crystal's structure and ground state.", "Another structure of this formula, one from Alexandria in space group Pnma, lies 44 meV per atom below the crystal."]}, "run_times": {"this_property": ["r²SCAN single point with electric field gradients (4 atoms, 20,520 k-points, spin-polarised): 6.2 min on 16 vCPUs (Intel Xeon).", "r²SCAN single point with electric field gradients on a coarser k-mesh as a check (4 atoms, 8,008 k-points, spin-polarised): 3.9 min on 16 vCPUs (Intel Xeon).", "r²SCAN single point (4 atoms, 4,356 k-points, spin-polarised): 2.0 min on 16 vCPUs (Intel Xeon).", "Together these used 3.2 vCPU-hours."]}}